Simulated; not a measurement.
{"formula": "ErMoO4F", "space_group": "P2_1/c", "property": "band gap", "method": {"name": "HSE06, without phonons or spin–orbit coupling", "program": "our DFT code"}, "notes": ["HSE06's band edges were sought on its k-mesh, at points where the ground state's bands lie at or near their edges, and where its own levels pointed to a narrower gap. So a place that symmetry doesn't fix is usually taken from those bands, and is only rough.", "Real 4f levels can lie within the gap, and absorb light below it.", "Coordinates of k are in the reciprocal axes of the conventional cell.", "The remaining notes are on the crystal's structure and ground state.", "Er is calculated as trivalent, with its 4f electrons held in the core, so their moment and levels are left out. Its PAW file is pslibrary's, regenerated with an added f projector that was set by agreement with VASP."], "structure": {"cell": {"a": 5.161, "b": 12.183, "c": 6.587, "beta": 113.22}, "sites": [["Er", "4e", 0.1388, 0.0506, 0.3006], ["Mo", "4e", 0.4221, 0.1437, 0.871], ["O", "4e", 0.1905, 0.0651, 0.9625], ["O", "4e", 0.2602, 0.6536, 0.4039], ["O", "4e", 0.3081, 0.2219, 0.2945], ["O", "4e", 0.4976, 0.069, 0.6628], ["F", "4e", 0.0427, 0.5984, 0.9623]], "relaxed_in": "r²SCAN", "starting_structure": "a calculated one from the Materials Project"}, "values": {"band_gap_eV": 5.24, "gap_type": "indirect", "valence_top_at": "zone-boundary point k = (0.5, 0, 0)", "conduction_bottom_at": "zone-boundary point k = (0, 0.5, 0.5)", "least_direct_gap_eV": 5.37, "least_direct_gap_at": "near k = (0.1, 0.11, −0.5)"}, "ground_state": {"method": "r²SCAN", "program": "our DFT code", "energy_above_hull_meV_per_atom": 0, "band_gap_eV": 4.15, "magnetic_order_without_4f_moments": "none"}, "notes_on_the_results": {"on_the_method": {"known_error": "In our tests on 35 oxides of early transition metals to which it gave over 4 eV, HSE06's gap was always wider than the measured one, mostly an edge of absorption, by 1.0 eV on average."}}, "run_times": {"this_property": ["Our DFT code, HSE06 single point with band energies (28 atoms, 18 k-points, bands at 7 k-points): 4.8 min on 16 vCPUs (AMD EPYC)."]}}